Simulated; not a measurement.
{"material": "amorphous SiO₂/largely crystalline HfO₂ with an oxide layer of 50% Al and 50% Ge", "family": "dipole layers between amorphous silica and largely crystalline hafnia", "design": {"dopant": "Ge", "codopant": "Al", "share": 50}, "added_cations_1e14_per_cm2": {"Al": 3.63, "Ge": 3.63}, "method": "Learned potentials made this structure. NEP89 quenched the two films, and PET-MAD relaxed them, and then, with every mass set to 25 u, melted the middle of the stack at 5000 K, held it at 3200 K for 4.5 ps, cooled it to 1400 K in 9 ps and then to 100 K, and relaxed it. r²SCAN at 500 eV (PAW, Γ point, dipole correction) then relaxed it for up to 12 steps, towards 0.12 eV/Å. Atoms tagged 0 stayed where the potentials put them, and those tagged 2 moved as one body. The undoped stacks' and crystalline oxides' values were calculated beforehand in the DFT code, with the same PAW files. A threshold shift is the vacuum step of a blank, which is the same stack with a layer of HfO₂, less this stack's.", "check_against_measurements": "This method missed its check: for six elements, differences between mean shifts were 0.32 V off, where 0.25 was allowed and predicting no change gives 0.44. That supports a large change's direction, and not its size. The other quantities are unchecked. Measured with Al alone, in other stacks: +40 mV for each 10¹⁴/cm² (Suarez-Segovia et al., IEEE Electron Device Letters), and +0.12 V for 0.56 nm of its oxide (Zheng et al., IEEE Transactions on Electron Devices, 2022). No measured shift was compared for Ge.", "limits": "There is no silicon channel, gate metal or fixed charge, and the layer was put at the interface by hand. The potentials have no explicit long-range electrostatics. PET-MAD's energies favour large dipoles more than r²SCAN's do, so it probably exaggerates differences between layers. The slab's free faces can set its gap. The melt's height is fixed by an assumed volume for each oxide, which the added thickness mostly repeats.", "note": "This is one small glass. Its step scatters from glass to glass by 0.6 to 1.2 V, depending on the layer, so only the mean of many is a prediction. A state's shares are as the DFT code divides it among the atoms, and another division would give other shares.", "zero_of_the_shifts": "The blank only adds HfO₂ to HfO₂, which should shift nothing, yet its vacuum step lies 0.26 ± 0.05 V from that of the stack with no layer, for an unknown cause. So the zero of these shifts is unsure by about that much, and those from the blank were mostly more negative than the measured ones.", "threshold_shift_of_all_cells_V": {"mean": 0.237, "standard_error": 0.084, "cells": 124, "mean_from_the_stack_with_no_layer": 0.502}, "r2SCAN": {"vacuum_step_hafnia_less_silica_eV": -1.095, "slab_gap_eV": 4.113, "highest_filled_state_shares": {"O": 0.95, "Si": 0.0, "Hf": 0.04, "Ge": 0.0, "Al": 0.01}, "lowest_empty_state_shares": {"O": 0.58, "Si": 0.03, "Hf": 0.13, "Ge": 0.22, "Al": 0.04}, "threshold_shift_V": 0.145, "largest_force_left_eV_per_angstrom": 0.101, "dopants": {"Al": {"effective_coordination_number": 4.33, "oxygen_bond_angstrom": 1.803, "share_of_its_oxygens_on_Si": 0.4, "share_of_its_oxygens_on_Hf": 0.6}, "Ge": {"effective_coordination_number": 4.11, "oxygen_bond_angstrom": 1.763, "share_of_its_oxygens_on_Si": 0.31, "share_of_its_oxygens_on_Hf": 0.69}}, "Si_O_Si_bridges": 43, "oxygens_on_one_Si": 10, "O_O_bonds": 0}, "structure_from_the_learned_potentials": {"cell_angstrom": [10.5, 10.5, 29.0], "elements": "O O O O Si O O Si O O O Si O O Si O O Si O O O O O O O O O O Si O Si O Si O O Si O Si O O O O Si O Si O O Si O O Si Si Si O O Si O O O O O Si Si O Si Si O Si Si Si O O O O O O O O O O Hf Hf Hf Hf Hf O Hf O O Hf Hf O O O O O O O O Hf O O O Hf Hf O Hf O O Hf Hf O Hf O O Hf O O O O O O Hf O O Hf Hf Hf O O Hf Hf Hf O Hf O O O O O O O O O Ge Ge Al O Al O Al O O Ge O O O O O O O O Ge Al O O", "tags": "0100001010110000100011001011011001110111011010101010100011111110001101102121212122212111221212222211221212211112222121111221121121112222111112211111111111111111111111", "positions_angstrom": [[1.927, 1.31, 7.812], [7.994, 8.934, 13.174], [3.949, 4.829, 6.041], [0.362, 1.265, 5.691], [1.901, 1.433, 6.179], [4.692, 8.739, 5.557], [6.255, 6.922, 11.78], [2.369, 4.428, 6.171], [1.394, 1.306, 12.355], [0.579, 6.617, 7.615], [0.859, 6.421, 12.013], [4.016, 4.016, 14.115], [9.398, 4.539, 7.392], [5.057, 4.369, 8.242], [8.849, 8.543, 6.237], [2.846, 0.21, 5.665], [1.582, 9.23, 12.16], [0.757, 1.27, 8.929], [10.086, 7.746, 5.515], [2.122, 8.178, 6.036], [9.661, 0.023, 11.905], [8.776, 5.861, 11.604], [7.41, 8.107, 5.604], [7.438, 3.297, 8.617], [5.102, 2.777, 10.185], [5.612, 6.641, 6.85], [4.843, 7.942, 9.737], [3.594, 7.085, 11.925], [5.364, 5.053, 6.811], [0.157, 3.611, 12.495], [4.282, 2.789, 11.572], [6.166, 9.104, 7.675], [8.04, 3.655, 7.14], [2.729, 3.277, 11.429], [0.098, 5.145, 9.741], [8.641, 8.028, 9.391], [9.86, 1.13, 8.124], [0.738, 10.415, 11.576], [4.399, 1.228, 12.008], [0.66, 2.499, 10.031], [2.357, 2.89, 5.617], [8.021, 9.173, 10.375], [7.315, 6.065, 10.917], [6.804, 4.389, 6.33], [1.193, 2.786, 11.537], [1.598, 4.3, 7.626], [5.055, 9.225, 12.042], [5.981, 8.136, 6.367], [6.969, 0.487, 11.793], [1.528, 5.65, 5.416], [5.429, 0.138, 11.365], [9.491, 1.085, 6.537], [6.072, 3.78, 9.37], [8.904, 10.156, 6.085], [3.611, 9.394, 7.863], [0.962, 7.053, 6.098], [4.864, 3.741, 12.766], [10.041, 7.653, 10.124], [7.611, 6.775, 9.482], [0.989, 0.033, 9.969], [6.583, 4.693, 10.58], [8.171, 9.88, 11.862], [4.916, 7.752, 11.365], [8.875, 8.168, 7.811], [4.966, 9.235, 8.754], [0.256, 5.11, 8.13], [2.515, 5.917, 16.392], [10.227, 6.234, 10.916], [3.306, 9.262, 6.263], [10.378, 3.726, 14.137], [5.224, 0.002, 9.746], [8.444, 2.309, 6.317], [2.582, 6.485, 23.522], [2.684, 10.293, 19.831], [2.578, 1.236, 23.525], [3.722, 2.315, 17.684], [6.079, 8.925, 23.58], [7.82, 6.17, 18.002], [4.326, 1.275, 21.57], [4.183, 4.82, 18.107], [9.58, 5.114, 22.05], [4.33, 2.528, 23.154], [0.831, 7.777, 23.152], [9.98, 0.178, 16.283], [7.828, 7.778, 23.152], [0.192, 5.322, 14.662], [4.238, 1.109, 19.417], [1.422, 9.019, 16.9], [7.829, 1.278, 21.57], [0.83, 2.527, 23.153], [1.23, 9.162, 18.854], [2.58, 8.925, 23.584], [7.826, 9.187, 18.546], [0.831, 3.999, 21.764], [0.826, 1.276, 21.568], [2.58, 3.676, 23.582], [9.578, 6.482, 23.522], [7.827, 6.527, 21.567], [8.332, 1.114, 17.39], [6.014, 8.882, 17.728], [6.078, 6.484, 23.522], [9.58, 3.673, 23.575], [2.671, 2.39, 19.913], [2.582, 10.364, 22.055], [0.745, 5.952, 19.136], [6.079, 1.235, 23.525], [6.079, 5.114, 22.051], [0.651, 0.733, 17.973], [9.721, 0.148, 19.988], [0.541, 1.992, 19.529], [4.365, 6.482, 19.458], [7.829, 9.25, 21.764], [6.08, 10.364, 22.055], [9.58, 8.922, 23.576], [6.08, 3.676, 23.579], [8.898, 5.516, 16.271], [4.327, 6.525, 21.565], [9.389, 5.378, 19.928], [6.084, 5.188, 19.965], [1.05, 3.813, 18.559], [9.116, 2.675, 19.55], [4.329, 3.998, 21.765], [4.329, 7.776, 23.152], [10.18, 7.863, 19.315], [4.833, 7.155, 17.31], [7.83, 2.528, 23.153], [8.152, 7.374, 19.53], [7.858, 0.873, 19.376], [4.33, 9.248, 21.766], [4.754, 10.446, 17.632], [4.476, 1.34, 16.134], [7.641, 4.084, 19.133], [9.581, 10.363, 22.053], [0.833, 9.25, 21.766], [2.58, 5.113, 22.052], [7.829, 4.0, 21.763], [5.999, 0.062, 19.949], [6.231, 2.03, 15.676], [7.94, 3.811, 17.089], [2.653, 5.165, 19.952], [6.471, 2.465, 19.159], [9.58, 1.231, 23.525], [0.829, 6.524, 21.568], [3.206, 0.097, 15.05], [4.245, 5.684, 16.589], [7.928, 2.316, 16.023], [1.974, 9.285, 15.277], [0.818, 0.021, 14.735], [2.842, 3.71, 18.754], [0.893, 2.692, 14.796], [2.042, 7.606, 12.412], [4.926, 4.76, 15.276], [2.407, 7.502, 19.098], [1.781, 6.002, 14.836], [2.766, 5.0, 13.799], [9.263, 8.938, 15.84], [8.934, 1.293, 15.012], [6.495, 8.993, 15.791], [8.893, 3.811, 14.84], [7.97, 6.711, 15.031], [10.486, 6.013, 17.3], [1.983, 7.698, 14.303], [7.889, 8.445, 14.876], [1.946, 1.364, 14.285], [3.475, 2.543, 14.634], [5.942, 7.77, 19.496]]}, "structure_after_r2SCAN": {"cell_angstrom": [10.5, 10.5, 29.0], "elements": "O O O O Si O O Si O O O Si O O Si O O Si O O O O O O O O O O Si O Si O Si O O Si O Si O O O O Si O Si O O Si O O Si Si Si O O Si O O O O O Si Si O Si Si O Si Si Si O O O O O O O O O O Hf Hf Hf Hf Hf O Hf O O Hf Hf O O O O O O O O Hf O O O Hf Hf O Hf O O Hf Hf O Hf O O Hf O O O O O O Hf O O Hf Hf Hf O O Hf Hf Hf O Hf O O O O O O O O O Ge Ge Al O Al O Al O O Ge O O O O O O O O Ge Al O O", "tags": "0100001010110000100011001011011001110111011010101010100011111110001101102121212122212111221212222211221212211112222121111221121121112222111112211111111111111111111111", "positions_angstrom": [[1.927, 1.31, 7.812], [8.016, 8.758, 12.991], [3.949, 4.829, 6.041], [0.362, 1.265, 5.691], [1.901, 1.433, 6.179], [4.692, 8.739, 5.557], [6.263, 6.886, 11.741], [2.369, 4.428, 6.171], [1.433, 1.211, 12.238], [0.579, 6.617, 7.615], [0.852, 6.326, 11.961], [4.0, 3.89, 13.908], [9.398, 4.539, 7.392], [5.057, 4.369, 8.242], [8.849, 8.543, 6.237], [2.846, 0.21, 5.665], [1.626, 9.123, 12.026], [0.757, 1.27, 8.929], [10.086, 7.746, 5.515], [2.122, 8.178, 6.036], [9.686, -0.074, 11.818], [8.754, 5.764, 11.587], [7.41, 8.107, 5.604], [7.438, 3.297, 8.617], [5.132, 2.653, 10.071], [5.612, 6.641, 6.85], [4.858, 7.915, 9.695], [3.61, 6.979, 11.826], [5.364, 5.053, 6.811], [0.174, 3.505, 12.339], [4.301, 2.679, 11.439], [6.166, 9.104, 7.675], [8.04, 3.655, 7.14], [2.759, 3.17, 11.269], [0.075, 5.11, 9.724], [8.614, 7.983, 9.372], [9.86, 1.13, 8.124], [0.759, 10.317, 11.496], [4.406, 1.151, 11.96], [0.635, 2.5, 9.964], [2.357, 2.89, 5.617], [7.981, 9.17, 10.275], [7.302, 5.995, 10.898], [6.804, 4.389, 6.33], [1.236, 2.695, 11.44], [1.598, 4.3, 7.626], [5.047, 9.153, 12.022], [5.981, 8.136, 6.367], [6.986, 0.422, 11.794], [1.528, 5.65, 5.416], [5.454, 0.064, 11.364], [9.491, 1.085, 6.537], [6.065, 3.742, 9.345], [8.904, 10.156, 6.085], [3.611, 9.394, 7.863], [0.962, 7.053, 6.098], [4.881, 3.666, 12.581], [9.992, 7.609, 10.146], [7.615, 6.706, 9.463], [1.008, -0.003, 9.902], [6.527, 4.644, 10.576], [8.186, 9.81, 11.78], [4.924, 7.693, 11.315], [8.875, 8.168, 7.811], [4.966, 9.235, 8.754], [0.256, 5.11, 8.13], [2.508, 5.693, 16.192], [10.187, 6.172, 10.903], [3.306, 9.262, 6.263], [10.391, 3.539, 13.956], [5.24, -0.026, 9.749], [8.444, 2.309, 6.317], [2.682, 6.049, 23.134], [2.771, 9.961, 19.469], [2.678, 0.8, 23.137], [3.845, 2.089, 17.341], [6.18, 8.49, 23.193], [7.826, 5.818, 17.683], [4.427, 0.84, 21.183], [4.279, 4.57, 17.737], [9.681, 4.678, 21.663], [4.43, 2.093, 22.767], [0.931, 7.342, 22.765], [9.988, -0.126, 16.005], [7.929, 7.342, 22.764], [0.142, 5.142, 14.443], [4.344, 0.824, 19.046], [1.45, 8.738, 16.649], [7.929, 0.842, 21.182], [0.93, 2.092, 22.766], [1.246, 8.842, 18.598], [2.681, 8.49, 23.196], [7.947, 8.833, 18.218], [0.932, 3.564, 21.377], [0.926, 0.841, 21.181], [2.681, 3.241, 23.194], [9.679, 6.046, 23.135], [7.928, 6.092, 21.18], [8.326, 0.79, 17.024], [6.066, 8.656, 17.55], [6.178, 6.049, 23.135], [9.68, 3.238, 23.188], [2.78, 2.078, 19.549], [2.683, 9.928, 21.668], [0.819, 5.608, 18.773], [6.18, 0.8, 23.137], [6.18, 4.678, 21.664], [0.715, 0.494, 17.607], [9.865, -0.299, 19.588], [0.664, 1.689, 19.173], [4.429, 6.163, 19.122], [7.93, 8.815, 21.377], [6.18, 9.929, 21.667], [9.681, 8.486, 23.188], [6.181, 3.24, 23.192], [8.864, 5.25, 15.982], [4.428, 6.09, 21.178], [9.473, 4.964, 19.554], [6.158, 4.786, 19.6], [1.151, 3.494, 18.181], [9.211, 2.264, 19.201], [4.43, 3.563, 21.378], [4.43, 7.34, 22.765], [10.232, 7.475, 19.017], [4.822, 7.005, 17.033], [7.931, 2.093, 22.766], [8.221, 6.995, 19.202], [7.984, 0.469, 19.007], [4.43, 8.813, 21.378], [4.808, 10.225, 17.278], [4.586, 1.112, 15.799], [7.714, 3.686, 18.816], [9.682, 9.928, 21.665], [0.934, 8.814, 21.378], [2.681, 4.678, 21.665], [7.93, 3.565, 21.376], [6.081, -0.39, 19.505], [6.308, 1.817, 15.256], [8.011, 3.467, 16.797], [2.758, 4.806, 19.583], [6.541, 2.052, 18.866], [9.681, 0.796, 23.138], [0.929, 6.089, 21.18], [3.251, -0.08, 14.786], [4.258, 5.544, 16.295], [7.998, 2.048, 15.642], [2.035, 9.111, 15.068], [0.88, -0.158, 14.525], [2.948, 3.401, 18.371], [0.919, 2.544, 14.65], [2.056, 7.495, 12.29], [4.961, 4.679, 14.975], [2.432, 7.173, 18.814], [1.726, 5.827, 14.659], [2.708, 4.823, 13.611], [9.35, 8.607, 15.524], [9.012, 0.999, 14.674], [6.556, 8.789, 15.599], [8.874, 3.544, 14.555], [7.902, 6.447, 14.754], [10.48, 5.711, 16.978], [2.008, 7.52, 14.143], [7.896, 8.183, 14.657], [1.977, 1.222, 14.131], [3.498, 2.406, 14.425], [6.052, 7.398, 19.211]]}, "run_times": ["melt and quench of 2 cells with the learned potential PET-MAD, 64 runs (166 atoms): 2,075 to 5,449 s each on 4 vCPUs (AMD EPYC, Intel Xeon).", "r²SCAN relaxation, 128 runs (166 atoms): 101 to 726 s each on 16 vCPUs (AMD EPYC, Intel Xeon).", "HSE06 single point, 4 runs (166 atoms): 355 to 490 s each on 16 vCPUs (AMD EPYC)."]}